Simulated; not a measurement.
{"formula": "MgZnGa2", "space_group": "Pnma", "property": "plasma frequency and Fermi velocity", "method": {"name": "r²SCAN", "program": "The DFT code and BoltzTraP2 26.3.1", "known_error": "In our tests on 28 metals, its plasma frequencies missed the measured ones by 13% in the median and were mostly too high, most of all in the magnets Fe and FeSn, at 1.7 and 2.6 times the measured."}, "notes": ["BoltzTraP2 interpolated the bands from 900 irreducible k-points. The sums over the Fermi surface are at 300 K, without spin–orbit coupling. The plasma frequency is Drude's, unscreened. All electrons are taken to have one mean free path λ, which isn't calculated. Correlations that make electrons heavier are left out."], "structure": {"cell": {"a": 6.714, "b": 4.106, "c": 10.016}, "sites": [["Mg", "4c", 0.24, 0.25, 0.1801], ["Zn", "4c", 0.0579, 0.25, 0.9109], ["Ga", "4c", 0.2031, 0.25, 0.4706], ["Ga", "4c", 0.4512, 0.25, 0.8347]], "relaxed_in": "r²SCAN", "starting_structure": "a calculated one from the Alexandria database"}, "values": {"plasma_frequency_eV": 5.61, "rms_fermi_velocity_1e5_m_per_s": 9.14, "resistivity_times_mean_free_path_1e-16_ohm_m2": 15.1, "lowest_plasma_frequency_eV": 3.96, "highest_plasma_frequency_eV": 6.28, "resistivity_times_mean_free_path_along_best_axis_1e-16_ohm_m2": 12.2, "resistivity_times_mean_free_path_along_worst_axis_1e-16_ohm_m2": 26.6}, "ground_state": {"method": "r²SCAN", "program": "dft", "energy_above_hull_meV_per_atom": 35, "magnetic_order": "none"}, "notes_on_the_results": {"notes": ["The plasma frequency is 6.28 eV along b, 6.26 along a and 3.96 along c, with a root mean square of 5.61. On their own k-mesh, these sums have 0.25 states per eV and atom at the Fermi level.", "The resistivity times λ is 12.2 × 10⁻¹⁶ Ω m² along a, 12.5 along b and 26.6 along c, with a harmonic mean of 15.1."]}, "run_times": {"this_property": ["r²SCAN single point with band energies, 7 runs (16 atoms, 168 k-points): from 19 s (bands at 144 k-points) to 43 s (bands at 900 k-points) on 16 vCPUs (AMD EPYC), summing to 3.2 min.", "BoltzTraP2, band interpolation and Boltzmann transport, 4 runs (16 atoms, 9 bands): from 9 s (351 irreducible k-points) to 12 s (900 irreducible k-points) on 4 vCPUs (AMD EPYC), summing to 43 s.", "Together these used 55 vCPU-minutes."]}}